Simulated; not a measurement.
{"formula": "NiAl", "space_group": "Pm-3m", "property": "the elastic constants, and the bulk, shear and Young's moduli", "method": {"name": "small strains, starting from the crystal as relaxed in r²SCAN+D3", "program": "our DFT code", "run_in": "r²SCAN+D3", "as_run": ["Our DFT code strained the relaxed crystal, in r²SCAN+D3."], "in_general": "The cell is strained slightly along each independent direction, its atoms are relaxed, and the elastic constants are read from the stresses, in the ground state's own method and magnetic order. The moduli are Hill's means for a dense polycrystal at 0 K. They say how a perfect crystal gives at first, and nothing of when it yields or breaks. Our DFT code, VASP or ABINIT gives the forces and stresses, and our own scripts fit the constants to them. Outside our DFT code they also relax the atoms, and they correct VASP's stress for its cutoff."}, "notes": ["Our DFT code strained the relaxed crystal, in r²SCAN+D3."], "caution": "Some of these results are doubtful; see the notes after them.", "structure": {"cell": {"a": 2.848}, "sites": [["Ni", "1a", 0, 0, 0], ["Al", "1b", 0.5, 0.5, 0.5]], "relaxed_in": "r²SCAN+D3", "starting_structure": "a measured one from the Crystallography Open Database"}, "values": {"bulk_modulus_in_GPa": 184, "shear_modulus_in_GPa": 90, "Young's_modulus_in_GPa": 231}, "notes_on_the_results": {"notes": ["Elastic constants in GPa (atoms relaxed under strains of about 2%): C₁₁ = 243, C₁₂ = 155, C₄₄ = 143.", "A polycrystal, by Hill's mean: bulk modulus 184 GPa, shear modulus 89.5 GPa, Young's modulus 231 GPa, Poisson's ratio 0.29. The crystal is so anisotropic that the mean is only a rough guide, since Reuss's and Voigt's bounds put the shear modulus between 75.7 and 103 GPa."]}, "run_times": {"this_calculation": ["Our DFT code, r²SCAN+D3 relaxation in a fixed cell for the elastic constants, 2 runs (2 atoms, 29×29×29 k-mesh, 1 step): 10 to 14 s each on 16 vCPUs (AMD EPYC)."]}}